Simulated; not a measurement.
{"formula": "MnPd5In2", "space_group": "Fmmm", "property": "relaxed structure and formation energy", "method": {"name": "r²SCAN", "program": "dft", "known_error": "On magnetic metals in our tests, it missed measured formation enthalpies by 0.08 eV per atom and volumes by 2% on average. Its competing phases and elements may have used any of our builds. Put on one zero, their energies agreed within 0.13 meV per atom in nine of ten, but about one magnetic run in fifty ended in another state."}, "notes": ["A learned potential took the relaxation's first steps, and DFT finished it. No distortion of lower symmetry was looked for, except any that an order of spins or orbitals brings, so the crystal may be unstable against one.", "The hull is built from a list of measured and predicted phases of these elements, in the same method. Most of those were relaxed by a learned potential and then loosely by DFT, which in a few left the potential's cell as it was.", "In our tests the cohesive energies of 22 transition metals missed by 0.4 eV per atom on average, and a compound carries its elements' errors in proportion.", "The states at the Fermi level are averaged over about 0.1 eV.", "A label such as Pd1 counts that element's sites, in the structure's order.", "The formation energy is relative to antiferromagnetic δ-Mn (lower in r²SCAN than its usual form), fcc Pd (ferromagnetic in r²SCAN, unlike the real metal; the moments lower that metal by about 10 meV per Pd atom) and tetragonal In.", "Our list of phases has no other structure of this formula, so none was compared.", "r²SCAN can give a metal moments that are too large, or that the real one lacks, and can choose the wrong order."], "structure": {"cell": {"a": 5.99, "b": 7.365, "c": 11.712}, "sites": [["Mn", "4a", 0, 0, 0], ["Pd", "4b", 0, 0, 0.5], ["Pd", "16j", 0.25, 0.25, 0.1228], ["In", "8i", 0, 0, 0.2567]], "relaxed_in": "r²SCAN", "before_relaxation": {"source": "a calculated one from the Alexandria database", "space_group": "I4/mmm", "cell": {"a": 4.718, "c": 11.938}, "sites": [["Mn", "2a", 0, 0, 0], ["Pd", "2b", 0, 0, 0.5], ["Pd", "8g", 0, 0.5, 0.1233], ["In", "4e", 0, 0, 0.2549]]}}, "values": {"formation_energy_eV_per_atom": -0.487, "energy_above_hull_meV_per_atom": 74, "cohesive_energy_eV_per_atom": 4.05, "band_gap_eV": 0.0, "states_at_fermi_level_per_eV_per_atom": 0.31, "unenhanced_sommerfeld_coefficient_mJ_per_K2_per_mol_of_atoms": 0.74, "density_g_per_cm3": 10.5, "volume_Å3_per_atom": 16.15, "magnetic_order": "antiferromagnetic", "kind_of_order_is_decided_in_this_method": true, "net_moment_μB_per_formula_unit": 0.0, "dimensions_of_bonding": 3, "is_polar": false, "nearest_neighbours_Å": {"Pd–In": 2.76, "Mn–Pd": 2.78, "Pd–Pd": 2.78}, "neighbours": {"Mn": "10 Pd (8 at 2.78 and 2 at 2.99 Å) and 2 In at 3.01 Å [cuboctahedron]", "Pd1": "8 Pd at 2.78 Å, 2 In at 2.85 Å and 2 Mn at 2.99 Å [cuboctahedron]", "Pd2": "4 In (2 at 2.76 and 2 at 2.84 Å), 2 Mn at 2.78 Å and 6 Pd at 2.78 to 2.99 Å [cuboctahedron]", "In": "9 Pd (4 at 2.76, 4 at 2.84 and 1 at 2.85 Å), 2 In at 3.00 Å and 1 Mn at 3.01 Å [cuboctahedron]"}, "lowest_mixture_of_other_formulas": [{"formula": "Pd2In", "space_group": "Pnma", "share_of_atoms": 0.75, "formation_energy_eV_per_atom": -0.566, "structure_is_from": "the Materials Project"}, {"formula": "MnPd", "space_group": "P4/mmm", "share_of_atoms": 0.25, "formation_energy_eV_per_atom": -0.544, "structure_is_from": "the Materials Project"}], "energy_above_that_mixture_meV_per_atom": 74}, "notes_on_the_results": {"notes": ["The crystal's relaxation began in space group I4/mmm with 8 atoms in the primitive cell, and didn't keep that symmetry."]}, "run_times": {"relaxation_and_ground_state": ["The learned potential PET-OMat, first guess at the structure, which DFT may not use (8 atoms): 8 s on 4 vCPUs (Intel Xeon).", "r²SCAN single point, 5 runs (8 atoms, spin-polarised): from 7 s (75 k-points) to 23 s (864 k-points) on 4 vCPUs (AMD EPYC), summing to 72 s.", "r²SCAN single point, 6 runs (16 atoms, spin-polarised): from 9 s (200 k-points, light settings) to 48 s (360 k-points) on 16 vCPUs, summing to 2.5 min.", "r²SCAN relaxation, 5 runs (spin-polarised): from 8 s (8 atoms, 288 k-points, 5 steps) to 72 s (16 atoms, 360 k-points, 5 steps) on 16 vCPUs, summing to 3.1 min.", "r²SCAN single point with band energies (16 atoms, 360 k-points, bands at 138 k-points, spin-polarised): 96 s on 16 vCPUs (Intel Xeon).", "Together these used 2.0 vCPU-hours."]}}